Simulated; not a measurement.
{"formula": "La3NpP2N8", "space_group": "P-3m1", "property": "electric field gradients and quadrupole couplings", "method": {"name": "r²SCAN", "program": "dft", "known_error": "In our tests on 74 crystals, none a known magnet or with a U, 83 quadrupole couplings lay typically 10% from the measured ones, but small ones can be far off, and in four salts with nearly degenerate d orbitals Fe's Mössbauer splittings were mostly 1.6 to 3 times too large."}, "notes": ["The gradients are for atoms at rest. Vzz is the tensor's principal value of largest size. A coupling is the size of eQVzz/h, for the isotope's tabulated quadrupole moment Q (Stone, IAEA, INDC(NDS)-0833, 2021). A site's number counts its element's sites in the structure's order.", "Spin–orbit coupling is left out, which can move the gradients at and beside Np. In our tests it moved some heavy elements' by next to nothing, and Bi's in Bi₂Se₃ by over half.", "The gradients are those of the magnetic state, whose order, uneven filling of the orbitals or slight distortion can give a site a gradient or an asymmetry that the structure's symmetry forbids. Where it makes a site's atoms differ, the largest is given. An NQR line leaves out the hyperfine field of that order, which would split it.", "The remaining notes are on the crystal's structure and ground state.", "A partly filled 5f shell has several states in r²SCAN, and a calculation can end in one that is up to 0.1 eV per atom above the lowest, with another gap and another ranking of the magnetic orders.", "The ground state's moments on neptunium are the spins alone, without the orbital moments that spin–orbit coupling brings. The real moments on neptunium, and their order, may be quite different, or they may vanish.", "r²SCAN puts the filled 5f levels of neptunium too high and the empty ones too low, so the real gap may be much wider than r²SCAN's.", "The ground state's two gaps alone don't show whether spin–orbit coupling has inverted the bands.", "With spin–orbit coupling a gap in r²SCAN is usually too narrow, unless the bands are inverted, so it needn't be nearer the real one than the gap without.", "r²SCAN can choose the wrong magnetic order, or give one to a crystal that really has none."], "caution": "The crystal's structure or ground state is in some doubt; see the notes after the results.", "values": {"sites": {"La1": {"Vzz_1e21_V_per_m2": -17.4, "asymmetry": 0.0, "isotope": "139La", "quadrupole_coupling_size_MHz": 86.5, "highest_NQR_line_MHz": 18.5}, "La2": {"Vzz_1e21_V_per_m2": -7.5, "asymmetry": 0.0, "isotope": "139La", "quadrupole_coupling_size_MHz": 37.4, "highest_NQR_line_MHz": 8.01}, "Np": {"Vzz_1e21_V_per_m2": null}, "P": {"Vzz_1e21_V_per_m2": -3.67, "asymmetry": 0.0}, "N1": {"Vzz_1e21_V_per_m2": 1.18, "asymmetry": 0.0, "Vzz_axis": "along c (towards a neighbouring P)", "isotope": "14N", "quadrupole_coupling_size_MHz": 0.584, "highest_NQR_line_MHz": 0.438}, "N2": {"Vzz_1e21_V_per_m2": 1.5, "asymmetry": 0.19, "Vzz_axis": "towards a neighbouring P", "isotope": "14N", "quadrupole_coupling_size_MHz": 0.74, "highest_NQR_line_MHz": 0.59}}}, "structure": {"cell": {"a": 5.63, "c": 7.103}, "sites": [["La", "1a", 0, 0, 0], ["La", "2d", "1/3", "2/3", 0.3216], ["Np", "1b", 0, 0, 0.5], ["P", "2d", "1/3", "2/3", 0.7862], ["N", "2d", "1/3", "2/3", 0.0106], ["N", "6i", 0.1771, 0.8229, 0.694]], "relaxed_in": "r²SCAN", "starting_structure": "a calculated one from the Alexandria database"}, "ground_state": {"method": "r²SCAN", "program": "dft", "energy_above_hull_meV_per_atom": 26, "magnetic_order": "antiferromagnetic", "kind_of_order_is_decided_in_this_method": false}, "notes_on_the_results": {"notes": ["In 10²¹ V/m², Vzz comes out as −12.3 (asymmetry 0.00) at Np. That isn't given as a value, since the f shell may be partly filled, and this calculation can't be relied on for which of its orbitals are filled.", "By Löwdin's projections, N1's p orbital along the axis of Vzz holds 1.33 electrons, and the two across it 1.49 each on average; N2's p orbital along the axis of Vzz holds 1.33 electrons, and the two across it 1.46 each on average. These counts move charge from anions to cations, so they compare only between sites with like neighbours, and to about 0.03 electron. In our tests an imbalance of under 0.2 electron followed the gradient poorly.", "The remaining notes are on the crystal's structure and ground state.", "The magnetic order is undecided, since the lowest states are too close to rank with confidence.", "The gap depends on the order: in r²SCAN and on the same k-points, another state, with a net moment of 2.0 μB per formula unit, has a gap that is 0.07 eV narrower."]}, "run_times": {"this_property": ["r²SCAN single point with electric field gradients (28 atoms, 144 k-points, spin-polarised): 33 s on 16 vCPUs (Intel Xeon).", "r²SCAN single point (28 atoms, 144 k-points, spin-polarised): 90 s on 16 vCPUs (Intel Xeon).", "Together these used 33 vCPU-minutes."]}}